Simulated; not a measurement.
{"molecule": "Sb(OEt)3", "what": "The cross section and rate for the ionisation of triethoxoantimony by electrons, with its polarisability, in the gas", "formula": "C6H15O3Sb", "ligands": {"OEt": "ethoxo"}, "about": "Each species is calculated as one molecule in vacuum, in its lowest form found. Molecules are chosen to fill series, and some have never been made.", "series": ["The ions of M(OEt)3, in the gas", "The ions of SbX3, in the gas", "The ions of SbH₃₋ₙ(OEt)ₙ, in the gas", "The ions of SbCl₃₋ₙ(OEt)ₙ, in the gas", "The ions of Sb(OEt)ₙ, in the gas"], "method": {"structure": "The lowest form found of the neutral, a singlet, from starts that the learned potential OrbMol-v2 proposed. It was relaxed in ωB97X-D3(BJ), in PySCF.", "cross_section": "The binary-encounter-Bethe (BEB) model of Kim and Rudd (Phys. Rev. A 50, 3954), a formula with no fitted constant, on the binding and kinetic energies of Hartree–Fock orbitals from PySCF 2.15.1. Those are in def2-TZVP. The level with the largest share (78%) of the orbital that ωB97X-D3(BJ)'s ion lacks is moved to ωB97M-V's vertical ionisation energy, as is any that lies above that, and the others keep Hartree–Fock's energies, which are often too deep. The rates depend strongly on those levels, so they're rougher than the peak. It's the total over all the ions that a collision gives, but leaves out excitation followed by autoionisation. Orbitals of like energies are listed together. Atoms beyond Ne have that basis uncontracted, and SBKJC core potentials, after Huo and Kim (Chem. Phys. Lett. 319, 576). Ionisation from those cores is left out.", "on_G₀W₀'s_levels": "The same sum, on ωB97X-D3(BJ)'s orbitals in that basis, with their binding energies from PySCF's G₀W₀ (density-fitted, by analytic continuation), and with no level moved. Each estimates a band of the photoelectron spectrum, without spin–orbit coupling, though beyond about 20 eV a real band often breaks up into satellites. Levels that DFT puts deeper than 40 eV only keep DFT's energies, and are marked so. A level's make-up is Löwdin's, in the free atoms' orbitals.", "dipole_and_polarisability": "ωB97M-V without its VV10 term, in PySCF, with all electrons in x2c-TZVPPall and diffuse functions. The polarisability is the electronic part alone, from the dipole in small static fields."}, "checks_against_measurements": ["On 13 measured peak cross sections of main-group molecules (etchants, CO2 and halides of Si, Ga, Ge and Sn), BEB on Hartree–Fock's levels is off by a mean of 1.54 Å² (20.6%), and it misses the limits that were set beforehand (20% in values, 50% in their differences, and 85% of those with the right sign). Its mean signed error is -9.8%, and its largest is 3.71 Å². Its differences between related molecules are 38% off, and 10 of the 11 that are clearly not zero have the right sign. On those 13, BEB on G₀W₀'s levels is off by 22.7%, and misses the limits too. On 7 more (alcohols, oxides of nitrogen and C2H2), which are too few to judge, the two are off by 12.5% and 20.6%, or 16.1% and 19.5% with a rough value for SiMe4.", "The rates, and the cross sections away from the peak, aren't checked.", "On 240 measured photoelectron bands up to 20 eV, of 50 small closed-shell molecules with no metal (matched in order), G₀W₀ is off by a mean of 0.24 eV (1.6%) and at most 1.0 eV, which passes the limit of 3% that was set beforehand. On 58 measured first bands of closed shells, many with heavy atoms, G₀W₀ is off by a mean of 0.15 eV (1.3%) and at most 0.5 eV, which passes the limit of 3% that was set beforehand. Radicals' aren't checked.", "On 16 measured polarisabilities (of hydrides, halides, three metallocenes and OsO4), ωB97M-V is off by a mean of 0.31 Å³ (3.6%), which passes the limit of 6% that was set beforehand, as do its trends. It had no case like this one, so this counts as unchecked."], "vertical_ionisation_energy_eV": {"ωB97M-V": 9.47, "PBE0-D3(BJ)": 9.06, "r²SCAN-D4": 8.72, "B2GP-PLYP-D3(BJ)": 9.58, "CCSD(T)": 9.54}, "Hartree–Fock_orbitals_[binding_eV,kinetic_eV,electrons]": [[10.4, 34.2, 2, "moved to the ionisation energy"], [11.8, 50.6, 6], [12.2, 45.9, 2], [12.6, 44.1, 2], [13.4, 38.2, 2], [14.1, 34.8, 6], [14.4, 32.8, 4], [14.9, 33.1, 2], [15.5, 43.2, 4], [15.8, 39.5, 2], [16.9, 37.1, 2], [17.1, 30.4, 2], [17.5, 33.3, 2], [17.7, 38.2, 2], [17.9, 30.3, 2], [20.2, 34.3, 2], [22.5, 38.7, 4], [22.9, 36.4, 2], [27.3, 39.0, 6], [35.8, 69.7, 4], [36.6, 64.9, 2], [306.0, 436.0, 12], [559.0, 794.5, 6]], "BEB_cross_section_Å²": {"10 eV": 0.0755, "12 eV": 0.409, "15 eV": 2.08, "20 eV": 6.87, "30 eV": 14.7, "50 eV": 21.7, "70 eV": 23.6, "100 eV": 23.4, "200 eV": 19.0, "500 eV": 11.3, "1000 eV": 6.92}, "its_peak": {"eV": 80, "Å²": 23.7}, "BEB_rate_coefficient_for_Maxwellian_electrons_m³_per_s": {"kT = 2 eV": {"value": 3.5e-16, "with_the_methods'_highest_and_lowest_ionisation_energies": [3.4e-16, 4.5e-16]}, "kT = 3 eV": {"value": 3.3e-15, "with_the_methods'_highest_and_lowest_ionisation_energies": [3.2e-15, 3.7e-15]}, "kT = 5 eV": {"value": 2.4e-14, "with_the_methods'_highest_and_lowest_ionisation_energies": [2.4e-14, 2.6e-14]}, "kT = 10 eV": {"value": 1.4e-13, "with_the_methods'_highest_and_lowest_ionisation_energies": [1.4e-13, 1.5e-13]}}, "on_G₀W₀'s_levels": {"G₀W₀_levels_[binding_eV,kinetic_eV,electrons,make-up]": [[9.7, 47.5, 2, "53% O 2p"], [10.3, 55.7, 4, "70% O 2p"], [10.6, 49.2, 2, "55% O 2p"], [10.9, 49.4, 2, "54% O 2p, 20% H 1s"], [11.3, 44.5, 2, "44% O 2p, 26% C 2p"], [12.4, 41.7, 2, "32% C 2p, 29% O 2p"], [13.2, 34.4, 6, "47% C 2p, 35% H 1s"], [13.5, 32.4, 4, "48% C 2p, 34% H 1s"], [13.9, 34.1, 2, "54% C 2p, 24% H 1s"], [14.1, 41.6, 4, "52% C 2p, 30% O 2p"], [14.5, 36.0, 2, "52% C 2p, 23% O 2p"], [15.6, 35.0, 2, "48% C 2p, 25% O 2p"], [15.8, 29.4, 2, "59% C 2p, 25% H 1s"], [16.0, 33.3, 2, "47% C 2p, 25% O 2p"], [16.2, 38.2, 2, "39% O 2p, 37% C 2p"], [16.4, 30.0, 2, "51% C 2p, 21% O 2p"], [18.3, 34.6, 2, "26% O 2p, 25% C 2p"], [20.2, 40.1, 4, "32% C 2s, 32% H 1s"], [20.5, 36.3, 2, "29% C 2s, 24% H 1s"], [23.9, 40.2, 6, "50% C 2s, 25% H 1s"], [30.0, 69.6, 4, "66% O 2s"], [30.7, 63.7, 2, "62% O 2s"], [280.0, 435.5, 12, "99% C 1s", "DFT's"], [522.6, 793.9, 6, "100% O 1s", "DFT's"]], "BEB_cross_section_Å²": {"10 eV": 0.029, "12 eV": 0.811, "15 eV": 3.31, "20 eV": 9.16, "30 eV": 18.0, "50 eV": 25.4, "70 eV": 27.2, "100 eV": 26.7, "200 eV": 21.4, "500 eV": 12.7, "1000 eV": 7.71}, "its_peak": {"eV": 77, "Å²": 27.3}, "BEB_rate_coefficient_for_Maxwellian_electrons_m³_per_s": {"kT = 2 eV": 5.2e-16, "kT = 3 eV": 4.6e-15, "kT = 5 eV": 3.3e-14, "kT = 10 eV": 1.8e-13}, "agreement": "Its first level, at 9.72 eV, is 3% above ωB97M-V's vertical ionisation energy. Its peak is 15% above that on Hartree–Fock's levels, and its rate at kT = 3 eV is 43% above theirs."}, "in_ωB97M-V": {"dipole_moment_D": 1.34, "mean_polarisability_Å³": 18.9}, "atoms_in_ωB97X-D3(BJ)_Å": "Sb 0.000 0.000 0.000; C -0.398 -4.107 -1.073; C -0.680 -2.621 -1.206; O -0.134 -1.937 -0.083; H 0.687 -4.292 -1.041; H -0.841 -4.502 -0.146; H -0.821 -4.660 -1.927; H -0.241 -2.232 -2.143; H -1.770 -2.441 -1.257; C -1.970 1.881 -2.675; C -2.115 0.503 -2.051; O -1.732 0.519 -0.677; H -2.327 1.873 -3.718; H -0.913 2.188 -2.673; H -2.556 2.624 -2.112; H -3.168 0.170 -2.084; H -1.516 -0.227 -2.619; C 2.387 -0.435 -3.472; C 2.117 -0.412 -1.978; O 0.863 0.218 -1.740; H 2.399 0.590 -3.876; H 1.601 -1.001 -3.996; H 3.359 -0.907 -3.686; H 2.115 -1.445 -1.579; H 2.925 0.136 -1.455", "run_times": ["ωB97X-D3(BJ) relaxations of a neutral species, with its vibrations, and its single points in four functionals and with spin–orbit coupling, and its ions at that structure, its Hartree–Fock orbitals and its dipole in small fields, in PySCF (25 atoms): 1,089 s on 16 vCPUs (AMD EPYC).", "ωB97X-D3(BJ) single points of a neutral and its cation, with the neutral's Hartree–Fock orbitals and G0W0 levels, in PySCF (25 atoms): 200 s on 16 vCPUs (Intel Xeon)."]}